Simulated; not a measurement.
{"series": "on β-Si₃N₄(0001) with 6.0 NH₂ and 6.0 NH per nm²: NH₃ replaces one F of grafted WF₆ after another", "what_changes": "the number of ligands already replaced", "about": "These values are gathered from the members' own records, and the series may have further members that aren't given here. A pair of members is compared in the methods that have both. The methods disagree on it if two put it in opposite orders, each by more than any stated margin, and it's otherwise too close to tell if one is within that margin. Signs are counted likewise. A percentage is null where the mean size is within the margin. Agreement between methods doesn't show that they're right.", "quantities": [{"quantity": "the adsorption energy, in eV", "methods_and_checks": [{"for": ["1"], "about": "Plane-wave PAW DFT on slabs in VASP 6.6.1, with no zero-point terms. A learned potential proposed the structures, r²SCAN+rVV10 converged them, and any other method is a single point on those. This sort of step missed our check against measurements. Against 4 measured apparent activation energies, of silanes with silica's OH and of water with Al–CH₃, with zero-point terms added, r²SCAN+rVV10 was off by 0.27 eV on average (31% of their mean size), and too low in 2. On the same structures the error was 0.26 eV (30%) in HSE06-D3(BJ), 0.28 eV (33%) in rev-vdW-DF2, 0.48 eV (56%) in RPBE. Of 5 differences over 0.3 eV between those cases, r²SCAN+rVV10 had the right sign in 3, and was off by 0.45 eV (55%) on average. One reference was measured in supercritical CO₂, and one is our slope through two measured rates. No barrier of a metal precursor, or on a nitride, was checked. As a rough test of energies, one molecule's ligand exchanges in r²SCAN+rVV10 released this share of a whole cycle's measured heat, which includes the film's condensation: 72% for Al₂O₃. These checks, and any counts of repeated searches, are from calculations in our DFT code, another code. On our DFT code's structures for 81 cases, VASP's barriers and energies differed from that code's by a mean 0.016 eV in r²SCAN+rVV10 (1.4% of their mean size), by 0.009 eV or less in HSE06-D3(BJ) and RPBE (under 1%), and by 0.031 eV in rev-vdW-DF2 (3%). In the 38 quickest of 64 cases that were repeated whole, r²SCAN+rVV10's values differed by a median 0.013 eV (1%). But three of those searches ended with another path or site, and had values up to fourfold, or 1.5 eV, apart. RPBE has no dispersion term, so can put a state that dispersion binds, as it does a large adsorbed molecule, far too high. The methods' agreement is therefore also counted without it."}, {"for": ["2"], "about": "Plane-wave PAW DFT on slabs in VASP 6.6.1, with no zero-point terms. A learned potential proposed the structures, r²SCAN+rVV10 converged them, and any other method is a single point on those. This sort of step missed our check against measurements. Against 4 measured apparent activation energies, of silanes with silica's OH and of water with Al–CH₃, with zero-point terms added, r²SCAN+rVV10 was off by 0.27 eV on average (31% of their mean size), and too low in 2. On the same structures the error was 0.26 eV (30%) in HSE06-D3(BJ), 0.28 eV (33%) in rev-vdW-DF2, 0.48 eV (56%) in RPBE. Of 5 differences over 0.3 eV between those cases, r²SCAN+rVV10 had the right sign in 3, and was off by 0.45 eV (55%) on average. One reference was measured in supercritical CO₂, and one is our slope through two measured rates. No barrier of a metal precursor, or on a nitride, was checked. As a rough test of energies, one molecule's ligand exchanges in r²SCAN+rVV10 released this share of a whole cycle's measured heat, which includes the film's condensation: 72% for Al₂O₃. These checks, and any counts of repeated searches, are from calculations in our DFT code, another code. On our DFT code's structures for 81 cases, VASP's barriers and energies differed from that code's by a mean 0.016 eV in r²SCAN+rVV10 (1.4% of their mean size), by 0.009 eV or less in HSE06-D3(BJ) and RPBE (under 1%), and by 0.031 eV in rev-vdW-DF2 (3%). In the 38 quickest of 64 cases that were repeated whole, r²SCAN+rVV10's values differed by a median 0.013 eV (1%). But three of those searches ended with another path or site, and had values up to fourfold, or 1.5 eV, apart. RPBE has no dispersion term, so can put a state that dispersion binds, as it does a large adsorbed molecule, far too high. The methods' agreement is therefore also counted without it. A value “on a cluster” is a hybrid's on the slab, corrected to the named method on a cluster that is cut from it, and so isn't independent of that hybrid's."}], "members": [{"member": "1", "note": "Its own record lists a doubt.", "r²SCAN+rVV10": -0.5, "HSE06-D3(BJ)": -0.46, "rev-vdW-DF2": -0.44, "RPBE": -0.12}, {"member": "2", "note": "Its own record lists a doubt. In its adsorbed state a bond of the surface's own has already changed.", "r²SCAN+rVV10": -0.6, "HSE06-D3(BJ)": -0.42, "rev-vdW-DF2": -0.54, "RPBE": -0.07, "ωB97M-V on a cluster": -0.47}], "agreement": {"margin": 0.03, "all methods but RPBE and ωB97M-V on a cluster": {"on_each_member's_sign": {"agree": 2, "disagree": 0}, "on_each_pair's_order": {"agree": 0, "disagree": 1}}, "all methods": {"on_each_member's_sign": {"agree": 2, "disagree": 0}, "on_each_pair's_order": {"agree": 0, "disagree": 1}}, "HSE06-D3(BJ) against r²SCAN+rVV10": {"on_each_member's_sign": {"agree": 2, "disagree": 0}, "on_each_pair's_order": {"agree": 0, "disagree": 1}, "mean_difference": 0.11, "mean_absolute_difference_as_percent_of_the_mean_size": 20.0, "mean_absolute_difference_in_changes_between_members_as_percent_of_their_mean_size": 140.0}, "rev-vdW-DF2 against r²SCAN+rVV10": {"on_each_member's_sign": {"agree": 2, "disagree": 0}, "on_each_pair's_order": {"agree": 1, "disagree": 0}, "mean_difference": 0.06, "mean_absolute_difference_as_percent_of_the_mean_size": 10.9, "mean_absolute_difference_in_changes_between_members_as_percent_of_their_mean_size": 0.0}, "RPBE against r²SCAN+rVV10": {"on_each_member's_sign": {"agree": 2, "disagree": 0}, "on_each_pair's_order": {"agree": 0, "disagree": 1}, "mean_difference": 0.455, "mean_absolute_difference_as_percent_of_the_mean_size": 82.7, "mean_absolute_difference_in_changes_between_members_as_percent_of_their_mean_size": 150.0}}}, {"quantity": "the reaction energy, in eV", "methods_and_checks": [{"for": ["1"], "about": "Plane-wave PAW DFT on slabs in VASP 6.6.1, with no zero-point terms. A learned potential proposed the structures, r²SCAN+rVV10 converged them, and any other method is a single point on those. This sort of step missed our check against measurements. Against 4 measured apparent activation energies, of silanes with silica's OH and of water with Al–CH₃, with zero-point terms added, r²SCAN+rVV10 was off by 0.27 eV on average (31% of their mean size), and too low in 2. On the same structures the error was 0.26 eV (30%) in HSE06-D3(BJ), 0.28 eV (33%) in rev-vdW-DF2, 0.48 eV (56%) in RPBE. Of 5 differences over 0.3 eV between those cases, r²SCAN+rVV10 had the right sign in 3, and was off by 0.45 eV (55%) on average. One reference was measured in supercritical CO₂, and one is our slope through two measured rates. No barrier of a metal precursor, or on a nitride, was checked. As a rough test of energies, one molecule's ligand exchanges in r²SCAN+rVV10 released this share of a whole cycle's measured heat, which includes the film's condensation: 72% for Al₂O₃. These checks, and any counts of repeated searches, are from calculations in our DFT code, another code. On our DFT code's structures for 81 cases, VASP's barriers and energies differed from that code's by a mean 0.016 eV in r²SCAN+rVV10 (1.4% of their mean size), by 0.009 eV or less in HSE06-D3(BJ) and RPBE (under 1%), and by 0.031 eV in rev-vdW-DF2 (3%). In the 38 quickest of 64 cases that were repeated whole, r²SCAN+rVV10's values differed by a median 0.013 eV (1%). But three of those searches ended with another path or site, and had values up to fourfold, or 1.5 eV, apart. RPBE has no dispersion term, so can put a state that dispersion binds, as it does a large adsorbed molecule, far too high. The methods' agreement is therefore also counted without it."}, {"for": ["2"], "about": "Plane-wave PAW DFT on slabs in VASP 6.6.1, with no zero-point terms. A learned potential proposed the structures, r²SCAN+rVV10 converged them, and any other method is a single point on those. This sort of step missed our check against measurements. Against 4 measured apparent activation energies, of silanes with silica's OH and of water with Al–CH₃, with zero-point terms added, r²SCAN+rVV10 was off by 0.27 eV on average (31% of their mean size), and too low in 2. On the same structures the error was 0.26 eV (30%) in HSE06-D3(BJ), 0.28 eV (33%) in rev-vdW-DF2, 0.48 eV (56%) in RPBE. Of 5 differences over 0.3 eV between those cases, r²SCAN+rVV10 had the right sign in 3, and was off by 0.45 eV (55%) on average. One reference was measured in supercritical CO₂, and one is our slope through two measured rates. No barrier of a metal precursor, or on a nitride, was checked. As a rough test of energies, one molecule's ligand exchanges in r²SCAN+rVV10 released this share of a whole cycle's measured heat, which includes the film's condensation: 72% for Al₂O₃. These checks, and any counts of repeated searches, are from calculations in our DFT code, another code. On our DFT code's structures for 81 cases, VASP's barriers and energies differed from that code's by a mean 0.016 eV in r²SCAN+rVV10 (1.4% of their mean size), by 0.009 eV or less in HSE06-D3(BJ) and RPBE (under 1%), and by 0.031 eV in rev-vdW-DF2 (3%). In the 38 quickest of 64 cases that were repeated whole, r²SCAN+rVV10's values differed by a median 0.013 eV (1%). But three of those searches ended with another path or site, and had values up to fourfold, or 1.5 eV, apart. RPBE has no dispersion term, so can put a state that dispersion binds, as it does a large adsorbed molecule, far too high. The methods' agreement is therefore also counted without it. A value “on a cluster” is a hybrid's on the slab, corrected to the named method on a cluster that is cut from it, and so isn't independent of that hybrid's."}], "members": [{"member": "1", "note": "Its own record lists a doubt.", "r²SCAN+rVV10": 1.04, "HSE06-D3(BJ)": 0.9, "rev-vdW-DF2": 0.96, "RPBE": 1.11}, {"member": "2", "note": "Its own record lists a doubt.", "r²SCAN+rVV10": 1.09, "HSE06-D3(BJ)": 0.94, "rev-vdW-DF2": 0.97, "RPBE": 0.99}], "agreement": {"margin": 0.03, "all methods but RPBE": {"on_each_member's_sign": {"agree": 2, "disagree": 0}, "on_each_pair's_order": {"agree": 0, "disagree": 0, "too_close_to_tell": 1}}, "all methods": {"on_each_member's_sign": {"agree": 2, "disagree": 0}, "on_each_pair's_order": {"agree": 0, "disagree": 1}}, "HSE06-D3(BJ) against r²SCAN+rVV10": {"on_each_member's_sign": {"agree": 2, "disagree": 0}, "on_each_pair's_order": {"agree": 1, "disagree": 0}, "mean_difference": -0.145, "mean_absolute_difference_as_percent_of_the_mean_size": 13.6, "mean_absolute_difference_in_changes_between_members_as_percent_of_their_mean_size": 20.0}, "rev-vdW-DF2 against r²SCAN+rVV10": {"on_each_member's_sign": {"agree": 2, "disagree": 0}, "on_each_pair's_order": {"agree": 0, "disagree": 0, "too_close_to_tell": 1}, "mean_difference": -0.1, "mean_absolute_difference_as_percent_of_the_mean_size": 9.4, "mean_absolute_difference_in_changes_between_members_as_percent_of_their_mean_size": 80.0}, "RPBE against r²SCAN+rVV10": {"on_each_member's_sign": {"agree": 2, "disagree": 0}, "on_each_pair's_order": {"agree": 0, "disagree": 1}, "mean_difference": -0.015, "mean_absolute_difference_as_percent_of_the_mean_size": 8.0, "mean_absolute_difference_in_changes_between_members_as_percent_of_their_mean_size": 340.0}}}]}